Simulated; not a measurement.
{"formula": "Sr2Al7Sn", "space_group": "P-4m2", "property": "relaxed structure and formation energy", "method": {"name": "r²SCAN", "program": "dft", "known_error": "On alloys and other crystals with few anions or none in our tests, it missed measured formation enthalpies by 0.05 eV per atom and volumes by 1.5% on average. Its competing phases and elements may have used any of our builds. Put on one zero, their energies agreed within 0.13 meV per atom in nine of ten, but about one magnetic run in fifty ended in another state."}, "notes": ["A learned potential took the relaxation's first steps, and DFT finished it. No distortion of lower symmetry was looked for, except any that an order of spins or orbitals brings, so the crystal may be unstable against one.", "The values with spin–orbit coupling rest on a further run, with no atom moved. All the others leave it out.", "The hull is built from a list of measured and predicted phases of these elements, in the same method. Most of those were relaxed by a learned potential and then loosely by DFT, which in a few left the potential's cell as it was.", "The states at the Fermi level are averaged over about 0.1 eV.", "A label such as Al1 counts that element's sites, in the structure's order.", "The formation energy is relative to fcc Sr (ferromagnetic in r²SCAN, unlike the real metal; the moments lower that metal by about 8 meV per Sr atom), fcc Al and grey Sn.", "Our list of phases has no other structure of this formula, so none was compared.", "r²SCAN puts grey tin, the reference for Sn, about 0.1 eV per atom too far below white tin, the metal (against the real difference in Mehl et al., arXiv:2010.07168). So a metal's formation energy can be about 0.1 eV too high for each Sn atom, as our fit to measured intermetallics also finds, with a wide scatter. That changes its energy above the hull only where elemental Sn is a competing phase."], "structure": {"cell": {"a": 4.597, "c": 11.046}, "sites": [["Sr", "2g", 0, 0.5, 0.2439], ["Al", "1a", 0, 0, 0], ["Al", "1b", 0.5, 0.5, 0], ["Al", "1c", 0.5, 0.5, 0.5], ["Al", "2g", 0, 0.5, 0.6368], ["Al", "2g", 0, 0.5, 0.8719], ["Sn", "1d", 0, 0, 0.5]], "relaxed_in": "r²SCAN", "before_relaxation": {"source": "a calculated one from the Alexandria database", "space_group": "P-4m2", "cell": {"a": 4.589, "c": 11.176}, "sites": [["Sr", "2g", 0, 0.5, 0.2445], ["Al", "1a", 0, 0, 0], ["Al", "1b", 0.5, 0.5, 0], ["Al", "1c", 0.5, 0.5, 0.5], ["Al", "2g", 0, 0.5, 0.6379], ["Al", "2g", 0, 0.5, 0.8712], ["Sn", "1d", 0, 0, 0.5]]}}, "values": {"formation_energy_eV_per_atom": -0.238, "energy_above_hull_meV_per_atom": 51, "cohesive_energy_eV_per_atom": 3.44, "band_gap_eV": 0.0, "states_at_fermi_level_per_eV_per_atom": 0.24, "unenhanced_sommerfeld_coefficient_mJ_per_K2_per_mol_of_atoms": 0.57, "density_g_per_cm3": 3.43, "volume_Å3_per_atom": 23.35, "magnetic_order": "none", "formation_energy_with_spin_orbit_eV_per_atom": -0.238, "band_gap_with_spin_orbit_eV": 0.0, "states_at_fermi_level_with_spin_orbit_per_eV_per_atom": 0.24, "dimensions_of_bonding": 3, "is_polar": false, "nearest_neighbours_Å": {"Al–Al": 2.6, "Al–Sn": 2.75, "Sr–Al": 3.49}, "neighbours": {"Sr": "14 Al at 3.49 to 3.64 Å and 2 Sn at 3.64 Å", "Al1 and Al2": "8 Al (4 at 2.70 and 4 at 3.25 Å) and 4 Sr at 3.54 Å [distorted cuboctahedron]", "Al3": "4 Al at 2.75 Å, 4 Sn at 3.25 Å and 4 Sr at 3.64 Å [distorted cuboctahedron]", "Al4": "3 Al (1 at 2.60 and 2 at 2.75 Å), 2 Sn at 2.75 Å and 4 Sr at 3.51 Å", "Al5": "5 Al (1 at 2.60 and 4 at 2.70 Å) and 4 Sr at 3.49 Å", "Sn": "8 Al (4 at 2.75 and 4 at 3.25 Å) and 4 Sr at 3.64 Å [distorted cuboctahedron]"}, "lowest_mixture_of_other_formulas": [{"formula": "SrAl4", "space_group": "I4/mmm", "share_of_atoms": 0.5, "formation_energy_eV_per_atom": -0.26, "structure_is_from": "the Materials Project"}, {"formula": "Al", "share_of_atoms": 0.3}, {"formula": "SrSn", "space_group": "Cmcm", "share_of_atoms": 0.2, "formation_energy_eV_per_atom": -0.795, "structure_is_from": "the Materials Project"}], "energy_above_that_mixture_meV_per_atom": 51}, "notes_on_the_results": {"notes": ["No moments survive from a start with parallel spins."]}, "run_times": {"relaxation_and_ground_state": ["The learned potential PET-MAD, first guess at the structure, which DFT may not use (10 atoms): 10 s on 4 vCPUs (AMD EPYC).", "r²SCAN single point, 4 runs (10 atoms): from 8 s (128 k-points, light settings) to 18 s (384 k-points) on 4 vCPUs (AMD EPYC), summing to 54 s.", "r²SCAN relaxation, 2 runs (10 atoms, 5 steps): 8 s (192 k-points) and 10 s (384 k-points) on 16 vCPUs (AMD EPYC).", "r²SCAN single point with band energies (10 atoms, 196 k-points, bands at 111 k-points): 9 s on 16 vCPUs (AMD EPYC).", "r²SCAN single point with density of states (10 atoms, 147 k-points, 1,176-point k-mesh for the density of states): 9 s on 16 vCPUs (AMD EPYC).", "r²SCAN+SOC single point with density of states (10 atoms, 147 k-points, 1,176-point k-mesh for the density of states): 19 s on 16 vCPUs (AMD EPYC).", "Together these used 19 vCPU-minutes."]}}